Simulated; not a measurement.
{"formula": "Ca3WO5Cl2", "space_group": "Pnma", "property": "orbital make-up of the electronic states", "method": {"name": "r²SCAN, with Löwdin's projections of the states", "program": "our DFT code", "known_error": "In our tests on 61 crystals, our DFT code and VASP agreed within 0.05 eV on a centre and 1 point on a share nine times in ten, but another choice of orbitals often changes a share by 10 to 60% of itself, and typically moves a centre by 0.1 eV, or by 0.3 for an early metal's d and 0.7 for a metal's p."}, "notes": ["Our DFT code projects the states on free atoms' orbitals, made orthogonal by Löwdin's method, and our own script averages over energy, so counts and shares are approximate.", "A shell's centre is the mean energy of the middle 80% of its filled states, over all its element's atoms, and its marks are the means around their 10% and 90% points. Its count includes its share of the bonds, so a formally empty shell has one too.", "What a shell has below the lowest energy that is counted, as in the 2s bands of N, O and F, is left out, so its count can be short.", "Energies are from the valence-band top, and states are counted down to −12 eV. A shell may have gaps between its marks, so its centre is a mean and needn't be a level. Weight in a distant band can pull a mark far out, and the centre too.", "The shares of the highest filled and the lowest empty state are means over any states that are degenerate with them. Those within 0.3 eV can differ, since a flatter band nearby can outweigh that state.", "The rest of the states lies in shells that aren't named, such as most elements' outer s, or in no orbital, as between the atoms. Most metals' empty p shells aren't projected on, so their neighbours' counts and shares take in part of that weight.", "The empty d shell of Ca is projected on for the shares, and not for the counts.", "The d shell of Ca is wide enough to take in part of the neighbours' states, so its weight in the filled states can be too high.", "These states are calculated without spin–orbit coupling, which would split W 5d.", "The remaining notes are on the crystal's structure and ground state.", "In a wide-gap oxide of Ti, V, Nb, Ta, Mo or W, the gap in r²SCAN is typically 0 to 15% below the measured edge of absorption, by our tests."], "structure": {"cell": {"a": 11.822, "b": 5.588, "c": 11.127}, "sites": [["Ca", "4c", 0.1394, 0.25, 0.1654], ["Ca", "4c", 0.1659, 0.25, 0.6686], ["Ca", "4c", 0.3403, 0.25, 0.9189], ["W", "4c", 0.3092, 0.25, 0.4148], ["O", "4c", 0.456, 0.25, 0.4101], ["O", "8d", 0.2357, 0.5181, 0.0315], ["O", "8d", 0.2403, 0.5228, 0.8001], ["Cl", "4c", 0.0236, 0.25, 0.4153], ["Cl", "4c", 0.4659, 0.25, 0.7122]], "relaxed_in": "r²SCAN", "starting_structure": "a calculated one from the Materials Project"}, "values": {"filled_shells": {"W 5d": {"electrons_per_atom": 3.1, "centre_eV": -3.98, "lower_mark_eV": -4.3, "upper_mark_eV": -3.5}, "O 2p": {"electrons_per_atom": 5.0, "centre_eV": -2.09, "lower_mark_eV": -4.1, "upper_mark_eV": -0.6}, "Cl 3p": {"electrons_per_atom": 5.7, "centre_eV": -1.53, "lower_mark_eV": -2.7, "upper_mark_eV": -0.6}}, "shares_within_0.3_eV_of_the_valence_band_top_percent": {"O 2p": 92, "Ca 3d": 4, "Cl 3p": 3, "the rest": 1}, "shares_within_0.3_eV_of_the_conduction_band_bottom_percent": {"W 5d": 66, "O 2p": 24, "Ca 3d": 6, "the rest": 4}, "shares_of_the_highest_filled_state_percent": {"O 2p": 95, "Ca 3d": 3, "Cl 3p": 1, "the rest": 1}, "shares_of_the_lowest_empty_state_percent": {"W 5d": 65, "O 2p": 22, "Ca 3d": 8, "the rest": 5}}, "ground_state": {"method": "r²SCAN", "program": "our DFT code", "energy_above_hull_meV_per_atom": 0, "magnetic_order": "none"}, "run_times": {"this_property": ["Our DFT code, r²SCAN single point with density of states, 2 runs (44 atoms, 45 k-points, 250-point k-mesh for the density of states): 1.7 to 1.9 min each on 16 vCPUs (AMD EPYC).", "Of these, the runs added for the analysis of the shells (methods run: r²SCAN) used 28 vCPU-minutes.", "Of these, the runs added for the analysis of the band edges (methods run: r²SCAN) used 30 vCPU-minutes.", "A calculation may also rest on runs that weren't added for it."]}}